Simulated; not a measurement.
{"formula": "NiAuSn6", "space_group": "R-3", "property": "electric field gradients and quadrupole couplings", "method": {"name": "r²SCAN", "program": "our DFT code", "known_error": "These runs use's own PAW data, which differ from the ground state's."}, "notes": ["The gradients are for atoms at rest. Vzz is the tensor's principal value of largest size. A coupling is the size of eQVzz/h, for the isotope's tabulated quadrupole moment Q (Stone, IAEA, INDC(NDS)-0833, 2021).", "Spin–orbit coupling is left out, which can move the gradients at and beside Au and Sn. In our tests it moved some heavy elements' by next to nothing, and Bi's in Bi₂Se₃ by over half.", "The remaining notes are on the crystal's structure and ground state.", "r²SCAN puts grey tin, the reference for Sn, about 0.1 eV per atom too far below white tin, the metal (against the real difference in Mehl et al., arXiv:2010.07168). So a metal's formation energy can be about 0.1 eV too high for each Sn atom, as our fit to measured intermetallics also finds, with a wide scatter. That changes its energy above the hull only where elemental Sn is a competing phase."], "caution": "Some of these results are doubtful; see the notes after them.", "structure": {"cell": {"a": 6.415, "c": 16.162}, "sites": [["Ni", "3a", 0, 0, 0], ["Au", "3b", 0, 0, 0.5], ["Sn", "18f", 0.0317, 0.3981, 0.4149]], "relaxed_in": "r²SCAN", "starting_structure": "a calculated one from the Alexandria database"}, "values": {"sites": {"Ni": {"Vzz_1e21_V_per_m2": -0.63, "asymmetry": 0.0, "isotope": "61Ni", "quadrupole_coupling_size_MHz": 2.47, "highest_NQR_line_MHz": 1.24}, "Au": {"Vzz_1e21_V_per_m2": 4.72, "asymmetry": 0.0, "Vzz_axis": "along c", "isotope": "197Au", "quadrupole_coupling_size_MHz": 62.4, "highest_NQR_line_MHz": 31.2}, "Sn": {"Vzz_1e21_V_per_m2": -15.5, "asymmetry": 0.29}}}, "ground_state": {"method": "r²SCAN", "program": "our DFT code", "energy_above_hull_meV_per_atom": 119, "magnetic_order": "none"}, "notes_on_the_results": {"notes": ["By Löwdin's projections in our DFT code, Au's d orbitals hold 9.62 electrons, and dxy + dx²−y² − (dxz + dyz)/2 − dz² is −0.04, with z along the axis of Vzz. These counts move charge from anions to cations, so they compare only between sites with like neighbours, and to about 0.03 electron. A positive imbalance makes Vzz more positive, but uneven p orbitals, which aren't counted, often outweigh it.", "The gradient at Au is less sure than the known error says. Those of linear gold(I) were 11 to 38% too small, and those of square-planar gold(III) up to 1.9 mm/s off, most of all where the measured one is near zero.", "The gradient at Ni is less sure than the known error says. In our repeats of gradients over 0.3 × 10²¹ V/m² that passed our other checks, our DFT code's and VASP's sizes differed by over a quarter at 17 of 48 sites of Ni, against 4% of the sites of most other elements.", "At Ni and Sn, a coarser mesh of k-points may change the gradient by up to a quarter, or by 0.04 × 10²¹ V/m² where it is small."]}, "run_times": {"this_property": ["Our DFT code, r²SCAN single point with electric field gradients (8 atoms, 13×13×13 k-mesh): 40 s on 16 vCPUs (Intel Xeon).", "Our DFT code, r²SCAN single point with electric field gradients on a coarser k-mesh as a check (8 atoms, 10×10×10 k-mesh): 85 s on 4 vCPUs (Intel Xeon).", "Our DFT code, r²SCAN single point (8 atoms, 8×8×8 k-mesh): 56 s on 4 vCPUs (Intel Xeon).", "Together these used 20 vCPU-minutes."]}}